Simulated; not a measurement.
{"formula": "SmDyBr3", "space_group": "C2/m", "property": "effective masses", "method": {"name": "r²SCAN+rVV10 without spin–orbit coupling or phonons, as the bare bands' conductivity masses, averaged over each edge's carriers at 300 K", "program": "Our DFT code and BoltzTraP2 26.3.1", "known_error": "We have no test with 4f electrons in the core, and in our tests against HSE06 with spin–orbit coupling, r²SCAN's mean masses were 8% off for the electrons of 12 semiconductors and 13% off for the holes of nine, which were mostly too light."}, "notes": ["A carrier's mass is the harmonic mean over directions.", "The distance to the next band is the least at one k-point, among the states within 0.1 eV of the edge.", "Real 4f levels, which are left out, can lie within the gap, and then take the place of a band edge.", "Values are capped at 50 mₑ. A heavier mass is only rough, and the interpolation's noise can make it far too light.", "Coordinates of k are in the reciprocal axes of the conventional cell.", "The remaining notes are on the crystal's structure and ground state.", "Sm and Dy are calculated as trivalent, with their 4f electrons held in the core, so those moments and levels are left out. Their PAW files are pslibrary's, regenerated with an added f projector that was set by agreement with VASP."], "caution": "Some of these results are doubtful; see the notes after them.", "values": {"electron_mass_mₑ": 1.7, "electron_masses_by_direction_mₑ": {"along b": 0.95, "along c": 1.6, "normal to the bc plane": 28}, "electron_density_of_states_mass_mₑ": 4.3, "effective_density_of_conduction_states_at_300_K_per_cm3": 2.2e+20, "conduction_bottom_at": "near k = (0, 0.41, 0)", "distance_to_the_next_conduction_band_eV": 0.01, "hole_mass_mₑ": 2.9, "hole_masses_by_direction_mₑ": {"along b": 1.4, "along a": 3.1, "normal to the ab plane": "over 50"}, "hole_density_of_states_mass_mₑ": 6.3, "effective_density_of_valence_states_at_300_K_per_cm3": 3.9e+20, "valence_top_at": "near k = (0, 0.31, 0.5)", "distance_to_the_next_valence_band_eV": 0.14}, "structure": {"cell": {"a": 16.235, "b": 3.927, "c": 10.768, "beta": 118.99}, "sites": [["Sm", "4i", 0.136, 0, 0.2882], ["Dy", "4i", 0.4174, 0, 0.0481], ["Br", "4i", 0.0505, 0, 0.7366], ["Br", "4i", 0.2269, 0, 0.1156], ["Br", "4i", 0.3441, 0, 0.4869]], "relaxed_in": "r²SCAN+rVV10", "starting_structure": "a calculated one from the Alexandria database"}, "ground_state": {"method": "r²SCAN+rVV10", "program": "our DFT code", "energy_above_hull_meV_per_atom": 0, "magnetic_order_without_4f_moments": "none"}, "notes_on_the_results": {"notes": ["The valence band comes within 0.02 eV of its top at a point near k = (0, 0.3, 0) too.", "Holes, whose edge lies at a point near k = (0, 0.31, 0.5): 1.42 mₑ along b, 3.13 along a and 63 normal to the ab plane, with a harmonic mean of 2.88. Their band comes within 0.02 eV of that edge at a point near k = (0, 0.3, 0). Their density-of-states mass, with all bands and valleys, is 6.25 mₑ. At the edge's own wavevector, the next band lies 0.33 eV lower. Among the states within 0.1 eV of the edge, that vertical distance falls to about 0.14 eV.", "HSE06 puts the valence top near k = (0, 0.22, 0), so the holes' masses may differ from these.", "The remaining notes are on the crystal's structure and ground state.", "The crystal's strongest bonds, judged by their lengths, formed layers before its relaxation, and now form a three-dimensional network.", "Sm's empty 4f level may really lie below the conduction band, and narrow the gap. Sm is really divalent in salts such as its diiodide, but is held trivalent here. This crystal's salt-forming anions can't take three electrons from each Sm, so it may really hold Sm²⁺, with another gap, volume and energy, or lie above a mixture that does. Dy is really divalent in salts such as its diiodide, but is held trivalent here. This crystal's salt-forming anions can't take three electrons from each Dy, so it may really hold Dy²⁺, with another gap, volume and energy, or lie above a mixture that does."]}, "run_times": {"this_property": ["Our DFT code, r²SCAN+rVV10 single point with band energies, 6 runs (10 atoms, 81 k-points): from 9 s (bands at 68 k-points) to 24 s (bands at 320 k-points) on 16 vCPUs (Intel Xeon), summing to 98 s.", "Our DFT code, r²SCAN+rVV10 single point with band energies (10 atoms, 81 k-points, bands at 1 k-point): 11 s on 4 vCPUs (Intel Xeon).", "BoltzTraP2, band interpolation and Boltzmann transport (10 atoms, 5 bands, 637 irreducible k-points): 22 s on 4 vCPUs (AMD EPYC).", "Together these used 28 vCPU-minutes."]}}